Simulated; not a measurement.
{"formula": "Zr5Sn4", "space_group": "P6_3/mcm", "property": "Bader charges", "method": {"name": "r²SCAN, with Bader's analysis of the density", "program": "our DFT code", "known_error": "In our tests on over 100 crystals, our DFT code's and VASP's mean charges of an element differed by 0.01 e in the median, and by about 0.3 e at most, in perchlorates, where our DFT code's match a calculation with all the electrons."}, "notes": ["Sites are numbered by element in the order of the structure's list, and are given only where an element's atoms differ by 0.05 e or more.", "A Bader charge is not an oxidation state: in a salt it's usually smaller, and in an alloy it also counts how the atoms share the space.", "Our own script averages the atoms' charges, and gives any maximum of the density on a bond between two like atoms of a non-metal or metalloid to those atoms.", "Electrons between the atoms, as in an electride, count as an atom's unless the density has a maximum there.", "The values leave out spin–orbit coupling."], "caution": "The crystal's structure or ground state is in some doubt; see the notes after the results.", "structure": {"cell": {"a": 8.825, "c": 5.957}, "sites": [["Zr", "4d", "1/3", "2/3", 0], ["Zr", "6g", 0.2796, 0, 0.25], ["Sn", "2b", 0, 0, 0], ["Sn", "6g", 0.6126, 0, 0.25]], "relaxed_in": "r²SCAN", "starting_structure": "a calculated one from the Materials Project"}, "values": {"mean_charges_e": {"Zr": 1.12, "Sn": -1.39}, "charges_of_unlike_sites_e": {"Zr1": 0.94, "Zr2": 1.23, "Sn1": -1.07, "Sn2": -1.5}, "mean_basin_volumes_Å3": {"Zr": 17.3, "Sn": 28.6}}, "ground_state": {"method": "r²SCAN", "program": "our DFT code", "energy_above_hull_meV_per_atom": 0, "magnetic_order": "none"}, "notes_on_the_results": {"notes": ["The remaining notes are on the crystal's structure and ground state.", "Learned potentials relaxed some other structures of this formula and put them higher, and DFT didn't calculate them, so one may still be lower."]}, "run_times": {"this_property": ["Our DFT code, r²SCAN single point with Bader charges (18 atoms, 324 k-points): 18 s on 16 vCPUs (AMD EPYC)."]}}